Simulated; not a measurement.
{"formula": "BaSm2PtO5", "space_group": "P4/mbm", "property": "point defect", "of": {"defect": "Sm vacancy"}, "method": {"name": "HSE06 supercell at one k-point, with the atoms held where r²SCAN left them after a search in PBEsol, and corrected for its size", "program": "VASP 6.6.1, with our DFT code for the band gap and the permittivities, and pydefect 0.10.1 for the correction"}, "notes": ["Charges from +1 to −3 were calculated, in a supercell of 72 atoms whose images lie 11.1 Å apart. There, at one mean-value k-point, away from Γ, VASP relaxed 32 defect structures with PBEsol, and then, with r²SCAN, the best at each charge that the defect held. A relaxation stops, often at its first step in the second functional, once it is predicted to gain under 4 meV more in the first or 8 meV in the second, and that gain is counted. One that runs out of steps may have up to 50 meV left. The size correction (after Kumagai and Oba) uses a static permittivity of 23 to 24 by axis.", "The remaining notes are on the crystal's structure and ground state.", "Sm is calculated as trivalent, with its 4f electrons held in the core, so their moment and levels are left out. Its PAW file is pslibrary's, regenerated with an added f projector that was set by agreement with VASP.", "Sm's empty 4f level may really lie below the conduction band, and narrow the gap.", "The gap in r²SCAN is usually too narrow, unless a real 4f level lies inside it.", "With spin–orbit coupling a gap in r²SCAN is usually too narrow, so it needn't be nearer the real one than the gap without.", "The ground state's values with spin–orbit coupling are our DFT code's without it, plus the changes that VASP finds in r²SCAN, since our DFT code can't add it with our PAW files that hold 4f electrons in the core."], "caution": "Some of these results are doubtful; see the notes after them.", "structure": {"cell": {"a": 6.683, "c": 5.915}, "sites": [["Ba", "2a", 0, 0, 0], ["Sm", "4h", 0.1734, 0.6734, 0.5], ["Pt", "2d", 0, 0.5, 0], ["O", "2b", 0, 0, 0.5], ["O", "8k", 0.3603, 0.8603, 0.256]], "relaxed_in": "r²SCAN", "starting_structure": "a measured one from the Crystallography Open Database"}, "values": {"stable_charges": null, "transition_levels": null}, "ground_state": {"method": "r²SCAN", "program": "our DFT code", "energy_above_hull_meV_per_atom": 0, "magnetic_order_without_4f_moments": "none"}, "notes_on_the_results": {"notes": ["VASP then ran HSE06 on six of the defect's structures and on the perfect cell, with the atoms held. Those are the states that were stable in r²SCAN or might become so, and the hybrid hasn't tested any other charge. The valence-band top is the perfect cell's highest level, moved by r²SCAN's step from its k-point to the true top, and the gap of 3.9 eV is HSE06's by our DFT code. These values leave out spin–orbit coupling, which narrows the ground state's gap by 0.14 eV. The 4f electrons of Sm are held in the core, so any band edge, level or trapping that they would bring is left out.", "Its levels in HSE06 aren't settled, since not every run finished soundly.", "Counting from the valence-band top, the study from r²SCAN's energies, in the same gap, has (+1/−1) not settled; (−1/−2) not settled; (−2/−3) at 1.02 eV. Not all of that study's levels are settled.", "These further numbers aren't settled. By HSE06's own states, at 0, −1, −2 and −3, (0/−2) lies 0.05 eV above the valence-band top, and (−2/−3) lies 0.77 eV above the valence-band top.", "The remaining notes are on the crystal's structure and ground state.", "The ground state's band edges weren't searched for again with spin–orbit coupling, so its gap with that may be too wide."], "on_the_method": {"known_error": "This sort of defect wasn't checked systematically, but donors' levels deeper than 0.1 eV were 0.3 eV from measured ones on average, and anion vacancies' 0.5 eV."}}, "run_times": {"this_property": ["Our DFT code, r²SCAN single point (18 atoms, 36 k-points): 8 s on 4 vCPUs (AMD EPYC).", "Our DFT code, HSE06 single point with band energies (18 atoms, 36 k-points, bands at 3 k-points): 2.1 min on 16 vCPUs (AMD EPYC).", "Our DFT code, r²SCAN single point with band energies (18 atoms, 5×5×5 k-mesh, bands at 4 k-points): 15 s on 4 vCPUs (AMD EPYC).", "Our DFT code, r²SCAN DFPT Γ-point phonons, permittivity and Born charges with their ground state (18 atoms, 36 k-points, 128-point k-mesh for the field's response in a reduced basis): 4.1 min on 16 vCPUs (AMD EPYC).", "pydefect, finite-size charge corrections, 45 runs: 2 to 3 s each on 4 vCPUs, summing to 93 s.", "Its runs, timed or not, include those on the perfect crystal, and the semilocal search for the defect's structures."]}}